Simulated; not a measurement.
{"formula": "Mn4AuAlC2", "space_group": "P-6m2", "property": "orbital make-up of the electronic states", "method": {"name": "r²SCAN, with Löwdin's projections of the states", "program": "our DFT code", "known_error": "In our tests on 61 crystals, our DFT code and VASP agreed within 0.05 eV on a centre and 1 point on a share nine times in ten, but another choice of orbitals often changes a share by 10 to 60% of itself, and typically moves a centre by 0.1 eV, or by 0.3 for an early metal's d and 0.7 for a metal's p."}, "notes": ["Our DFT code projects the states on free atoms' orbitals, made orthogonal by Löwdin's method, and our own script averages over energy, so counts and shares are approximate.", "A shell's centre is the mean energy of the middle 80% of its filled states, over all its element's atoms, and its marks are the means around their 10% and 90% points. Its count includes its share of the bonds, so a formally empty shell has one too.", "Energies are from the Fermi level, and states are counted down to −12 eV, or −17 for Al 3p and C 2p. A shell may have gaps between its marks, so its centre is a mean and needn't be a level. Weight in a distant band can pull a mark far out, and the centre too.", "Densities of states are of both spins, and are converged to about 5%, except beside narrow peaks and in dips. Those at the Fermi level are averaged over about 0.1 eV, so beside a steep edge they take in its tail.", "The rest of the states lies in shells that aren't named, such as most elements' outer s, or in no orbital, as between the atoms. Most metals' empty p shells aren't projected on, so their neighbours' counts and shares take in part of that weight.", "These states are calculated without spin–orbit coupling, which would split Au 5d.", "The remaining notes are on the crystal's structure and ground state.", "r²SCAN can give a metal moments that are too large, or that the real one lacks, and can choose the wrong order."], "structure": {"cell": {"a": 2.907, "c": 12.906}, "sites": [["Mn", "2g", 0, 0, 0.3376], ["Mn", "2h", "1/3", "2/3", 0.1723], ["Au", "1a", 0, 0, 0], ["Al", "1d", "1/3", "2/3", 0.5], ["C", "2i", "2/3", "1/3", 0.2549]], "relaxed_in": "r²SCAN", "starting_structure": "a calculated one from the Open Quantum Materials Database"}, "values": {"filled_shells": {"Mn 3d": {"electrons_per_atom": 5.6, "centre_eV": -3.08, "lower_mark_eV": -5.8, "upper_mark_eV": -1.2}, "Au 5d": {"electrons_per_atom": 9.7, "centre_eV": -4.91, "lower_mark_eV": -6.5, "upper_mark_eV": -2.7}, "Al 3p": {"electrons_per_atom": 2.4, "centre_eV": -3.89, "lower_mark_eV": -7.9, "upper_mark_eV": -1.2}, "C 2p": {"electrons_per_atom": 3.4, "centre_eV": -5.41, "lower_mark_eV": -7.3, "upper_mark_eV": -3.1}}, "states_at_the_fermi_level_per_eV_per_atom": 0.16, "mean_states_per_eV_per_atom_in_ranges_from_the_fermi_level": {"−1.5 to 0 eV": 0.4, "−0.3 to 0 eV": 0.088, "0 to 0.3 eV": 0.75, "0 to 1.5 eV": 0.59}, "shares_at_the_fermi_level_percent": {"Mn 3d": 80, "C 2p": 6, "Al 3p": 4, "Au 5d": 2, "the rest": 9}, "states_at_the_fermi_level_per_eV_per_atom_of_its_element": {"Mn 3d": 0.26, "Au 5d": 0.021, "Al 3p": 0.045, "C 2p": 0.039}}, "ground_state": {"method": "r²SCAN", "program": "our DFT code", "energy_above_hull_meV_per_atom": 76, "magnetic_order": "antiferromagnetic"}, "notes_on_the_results": {"notes": ["Within 1.5 eV of the Fermi level the density of states, per eV and atom and averaged over about 0.1 eV, is highest (0.88) at +0.20 eV. It stays above half of that from +0.03 to +0.38 eV. Within 1.5 eV of the Fermi level it is lowest (0.076) at −0.15 eV."]}, "run_times": {"this_property": ["Our DFT code, r²SCAN single point with density of states (8 atoms, 588 k-points, 3,380-point k-mesh for the density of states, spin-polarised): 42 s on 16 vCPUs (AMD EPYC)."]}}